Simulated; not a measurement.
{"series": "The cleavage of body-centred tetragonal In", "what_changes": "the plane", "about": "These values are gathered from the members' own records, and the series may have further members that aren't given here. A pair of members is compared in the methods that have both. The methods disagree on it if two put it in opposite orders, each by more than any stated margin, and it's otherwise too close to tell if one is within that margin. Signs are counted likewise. A percentage is null where the mean size is within the margin. Agreement between methods doesn't show that they're right.", "quantities": [{"quantity": "the lowest relaxed work of separation, in J/m²", "methods_and_checks": ["The work of separation is the energy to part the crystal at a cut, per unit area, and so is the sum of the two new faces' energies. The rigid one moves the two sides apart with no atom relaxed, and the traction is its slope with the opening. r²SCAN relaxed a member in VASP 6.6.1 (a patched build), and any other functional is a single point on its structures, strained to its own lattice but for HSE06 and r²SCAN+rVV10. The main method missed its check against published measurements, most of them taken from abstracts or at second hand: Griffith's toughness was off by 64% (1.3 MPa√m) at the median of 12 measured planes of metallic crystals, and too low in 9, as plastic flow adds to the real one, and the order was right in 60% of the pairs whose measurements differ by over 30%. The plane of lowest toughness was one that is seen to cleave most readily in 36 of 47 crystals."], "members": [{"member": "(1 0 1)", "r2SCAN": 0.719, "PBEsol": 0.849, "RPBE": 0.434, "r2SCAN+rVV10": 1.036}, {"member": "(0 0 1)", "r2SCAN": 0.715, "PBEsol": 0.913, "RPBE": 0.547, "r2SCAN+rVV10": 1.023}, {"member": "(1 1 0)", "r2SCAN": 0.85, "PBEsol": 0.998, "RPBE": 0.549, "r2SCAN+rVV10": 1.164}, {"member": "(1 0 0)", "r2SCAN": 0.76, "PBEsol": 0.946, "RPBE": 0.508, "r2SCAN+rVV10": 1.078}], "agreement": {"margin": 0.03, "all methods": {"on_each_member's_sign": {"agree": 4, "disagree": 0}, "on_each_pair's_order": {"agree": 3, "disagree": 1, "too_close_to_tell": 2}}, "PBEsol against r2SCAN": {"on_each_member's_sign": {"agree": 4, "disagree": 0}, "on_each_pair's_order": {"agree": 5, "disagree": 0, "too_close_to_tell": 1}, "mean_difference": 0.166, "mean_absolute_difference_as_percent_of_the_mean_size": 21.7, "mean_absolute_difference_in_changes_between_members_as_percent_of_their_mean_size": 54.3}, "RPBE against r2SCAN": {"on_each_member's_sign": {"agree": 4, "disagree": 0}, "on_each_pair's_order": {"agree": 3, "disagree": 1, "too_close_to_tell": 2}, "mean_difference": -0.251, "mean_absolute_difference_as_percent_of_the_mean_size": 33.0, "mean_absolute_difference_in_changes_between_members_as_percent_of_their_mean_size": 96.9}, "r2SCAN+rVV10 against r2SCAN": {"on_each_member's_sign": {"agree": 4, "disagree": 0}, "on_each_pair's_order": {"agree": 5, "disagree": 0, "too_close_to_tell": 1}, "mean_difference": 0.314, "mean_absolute_difference_as_percent_of_the_mean_size": 41.3, "mean_absolute_difference_in_changes_between_members_as_percent_of_their_mean_size": 7.4}}}, {"quantity": "the rigid work of separation, in J/m²", "methods_and_checks": ["The work of separation is the energy to part the crystal at a cut, per unit area, and so is the sum of the two new faces' energies. The rigid one moves the two sides apart with no atom relaxed, and the traction is its slope with the opening. r²SCAN relaxed a member in VASP 6.6.1 (a patched build), and any other functional is a single point on its structures, strained to its own lattice but for HSE06 and r²SCAN+rVV10. The main method missed its check against published measurements, most of them taken from abstracts or at second hand: Griffith's toughness was off by 64% (1.3 MPa√m) at the median of 12 measured planes of metallic crystals, and too low in 9, as plastic flow adds to the real one, and the order was right in 60% of the pairs whose measurements differ by over 30%. The plane of lowest toughness was one that is seen to cleave most readily in 36 of 47 crystals."], "members": [{"member": "(1 0 1)", "r2SCAN": 0.719, "PBEsol": 0.849, "RPBE": 0.434, "r2SCAN+rVV10": 1.036}, {"member": "(0 0 1)", "r2SCAN": 0.714, "PBEsol": 0.91, "RPBE": 0.55, "r2SCAN+rVV10": 1.034}, {"member": "(1 1 0)", "r2SCAN": 0.856, "PBEsol": 0.999, "RPBE": 0.554, "r2SCAN+rVV10": 1.178}, {"member": "(1 0 0)", "r2SCAN": 0.795, "PBEsol": 0.983, "RPBE": 0.528, "r2SCAN+rVV10": 1.128}], "agreement": {"margin": 0.03, "all methods": {"on_each_member's_sign": {"agree": 4, "disagree": 0}, "on_each_pair's_order": {"agree": 2, "disagree": 0, "too_close_to_tell": 4}}, "PBEsol against r2SCAN": {"on_each_member's_sign": {"agree": 4, "disagree": 0}, "on_each_pair's_order": {"agree": 4, "disagree": 0, "too_close_to_tell": 2}, "mean_difference": 0.164, "mean_absolute_difference_as_percent_of_the_mean_size": 21.3, "mean_absolute_difference_in_changes_between_members_as_percent_of_their_mean_size": 48.4}, "RPBE against r2SCAN": {"on_each_member's_sign": {"agree": 4, "disagree": 0}, "on_each_pair's_order": {"agree": 2, "disagree": 0, "too_close_to_tell": 4}, "mean_difference": -0.254, "mean_absolute_difference_as_percent_of_the_mean_size": 33.0, "mean_absolute_difference_in_changes_between_members_as_percent_of_their_mean_size": 86.1}, "r2SCAN+rVV10 against r2SCAN": {"on_each_member's_sign": {"agree": 4, "disagree": 0}, "on_each_pair's_order": {"agree": 5, "disagree": 0, "too_close_to_tell": 1}, "mean_difference": 0.323, "mean_absolute_difference_as_percent_of_the_mean_size": 41.9, "mean_absolute_difference_in_changes_between_members_as_percent_of_their_mean_size": 10.0}}}, {"quantity": "the peak of the rigid traction, in GPa", "methods_and_checks": ["The work of separation is the energy to part the crystal at a cut, per unit area, and so is the sum of the two new faces' energies. The rigid one moves the two sides apart with no atom relaxed, and the traction is its slope with the opening. r²SCAN relaxed a member in VASP 6.6.1 (a patched build), and any other functional is a single point on its structures, strained to its own lattice but for HSE06 and r²SCAN+rVV10. The main method missed its check against published measurements, most of them taken from abstracts or at second hand: Griffith's toughness was off by 64% (1.3 MPa√m) at the median of 12 measured planes of metallic crystals, and too low in 9, as plastic flow adds to the real one, and the order was right in 60% of the pairs whose measurements differ by over 30%. The plane of lowest toughness was one that is seen to cleave most readily in 36 of 47 crystals."], "members": [{"member": "(1 0 1)", "r2SCAN": 4.25, "PBEsol": 5.33, "RPBE": 3.33, "r2SCAN+rVV10": 5.13}, {"member": "(0 0 1)", "r2SCAN": 3.69, "PBEsol": 5.15, "RPBE": 3.38, "r2SCAN+rVV10": 4.5}, {"member": "(1 1 0)", "r2SCAN": 4.82, "PBEsol": 5.58, "RPBE": 3.48, "r2SCAN+rVV10": 5.64}, {"member": "(1 0 0)", "r2SCAN": 3.94, "PBEsol": 4.99, "RPBE": 3.16, "r2SCAN+rVV10": 4.76}], "agreement": {"margin": 0.3, "all methods": {"on_each_member's_sign": {"agree": 4, "disagree": 0}, "on_each_pair's_order": {"agree": 1, "disagree": 0, "too_close_to_tell": 5}}, "PBEsol against r2SCAN": {"on_each_member's_sign": {"agree": 4, "disagree": 0}, "on_each_pair's_order": {"agree": 3, "disagree": 0, "too_close_to_tell": 3}, "mean_difference": 1.09, "mean_absolute_difference_as_percent_of_the_mean_size": 26.0, "mean_absolute_difference_in_changes_between_members_as_percent_of_their_mean_size": 57.6}, "RPBE against r2SCAN": {"on_each_member's_sign": {"agree": 4, "disagree": 0}, "on_each_pair's_order": {"agree": 1, "disagree": 0, "too_close_to_tell": 5}, "mean_difference": -0.838, "mean_absolute_difference_as_percent_of_the_mean_size": 20.1, "mean_absolute_difference_in_changes_between_members_as_percent_of_their_mean_size": 87.3}, "r2SCAN+rVV10 against r2SCAN": {"on_each_member's_sign": {"agree": 4, "disagree": 0}, "on_each_pair's_order": {"agree": 5, "disagree": 0, "too_close_to_tell": 1}, "mean_difference": 0.832, "mean_absolute_difference_as_percent_of_the_mean_size": 19.9, "mean_absolute_difference_in_changes_between_members_as_percent_of_their_mean_size": 5.7}}}, {"quantity": "Griffith's toughness at its least, in MPa√m", "methods_and_checks": ["The work of separation is the energy to part the crystal at a cut, per unit area, and so is the sum of the two new faces' energies. The rigid one moves the two sides apart with no atom relaxed, and the traction is its slope with the opening. r²SCAN relaxed a member in VASP 6.6.1 (a patched build), and any other functional is a single point on its structures, strained to its own lattice but for HSE06 and r²SCAN+rVV10. The main method missed its check against published measurements, most of them taken from abstracts or at second hand: Griffith's toughness was off by 64% (1.3 MPa√m) at the median of 12 measured planes of metallic crystals, and too low in 9, as plastic flow adds to the real one, and the order was right in 60% of the pairs whose measurements differ by over 30%. The plane of lowest toughness was one that is seen to cleave most readily in 36 of 47 crystals."], "members": [{"member": "(1 0 1)", "r2SCAN": 0.112}, {"member": "(0 0 1)", "r2SCAN": 0.102}, {"member": "(1 1 0)", "r2SCAN": 0.116}, {"member": "(1 0 0)", "r2SCAN": 0.118}]}]}